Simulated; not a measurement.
{"formula": "C9H8N2O7S", "space_group": "P-1", "property": "relaxed structure and formation energy", "method": {"name": "r²SCAN+rVV10", "program": "dft", "known_error": "On molecular and organic crystals with hydrogen in our tests, none with a Hubbard U, it put 14 formation energies 0.1 eV per atom below their measured enthalpies, and made volumes 5% too small, on average. Its competing phases and elements may have used any of our builds. Put on one zero, their energies agreed within 0.13 meV per atom in nine of ten, but about one magnetic run in fifty ended in another state."}, "notes": ["The hull is built from a list of measured and predicted phases of these elements, in the same method. Most of those were relaxed by a learned potential and then loosely by DFT, which in a few left the potential's cell as it was.", "The formation energy leaves out zero-point energy, which matters with so much hydrogen, and in our tests those of compounds rich in N–H bonds lay 0.06 to 0.19 eV per atom below their measured enthalpies.", "The cohesive energy is relative to free atoms, and not to free molecules.", "An organic compound can lie far above the hull and still keep, since its bonds change only over high barriers.", "The groups are judged by their atoms' distances, and leave out bonds to metals.", "A label such as C1 counts that element's sites, in the structure's order.", "The formation energy is relative to graphite, H₂ molecules, O₂ molecules, N₂ molecules and orthorhombic S₈.", "Our list of phases has no other structure of this formula, so none was compared.", "In a crystal of molecules, the gap in r²SCAN+rVV10 was typically 35 to 45% narrower than by G₀W₀ in our tests."], "values": {"formation_energy_eV_per_atom": -0.434, "energy_above_hull_meV_per_atom": 309, "cohesive_energy_eV_per_atom": 4.9, "band_gap_eV": 2.08, "gap_is_direct": false, "least_direct_gap_eV": 2.11, "density_g_per_cm3": 1.9, "volume_Å3_per_atom": 9.35, "magnetic_order": "none", "covalent_groups_of_non_metals_per_formula_unit": {"C9H6N2O6S": 1, "H2O": 1}, "dimensions_of_bonding": 0, "is_polar": false, "nearest_neighbours_Å": {"H–O": 0.97, "H–N": 1.04, "C–H": 1.08, "O–N": 1.22, "C–O": 1.31, "C–N": 1.33, "C–C": 1.37, "O–S": 1.46}, "neighbours": {"C1 and C3": "2 C at 1.39 to 1.43 Å and 1 N at 1.36 to 1.44 Å", "C2, C7 and C8": "1 H at 1.08 Å and 2 C at 1.37 to 1.41 Å (C–C–C 120 to 121°)", "C4": "3 C (2 at 1.41 and 1 at 1.42 Å)", "C5": "1 O at 1.31 Å and 2 C at 1.39 and 1.43 Å", "C6": "1 H at 1.08 Å, 1 N at 1.33 Å and 1 C at 1.39 Å (N–C–C 120°)", "C9": "2 C at 1.37 and 1.42 Å (120° apart) and 1 S at 1.78 Å", "H1, H2, H3 and H4": "1 C at 1.08 Å", "H5": "1 N at 1.04 Å, facing 1 O at 1.76 Å (N–H···O 152°)", "H6": "1 O at 1.02 Å, facing 1 O at 1.56 Å (O–H···O 151°)", "H7": "1 O at 0.98 Å, facing 1 O at 1.76 Å (O–H···O 172°)", "H8": "1 O at 0.97 Å, facing 1 O at 2.10 Å (O–H···O 163°)", "O1 and O2": "1 N at 1.22 to 1.23 Å", "O3": "1 H at 1.02 Å and 1 C at 1.31 Å", "O4, O5 and O7": "1 S at 1.46 Å", "O6": "2 H at 0.97 and 0.98 Å (107° apart)", "N1": "2 O at 1.22 and 1.23 Å (124° apart) and 1 C at 1.44 Å", "N2": "1 H at 1.04 Å and 2 C at 1.33 and 1.36 Å (C–N–C 123°)", "S": "3 O at 1.46 Å and 1 C at 1.78 Å"}, "lowest_mixture_of_other_formulas": [{"formula": "NH4HCO3", "space_group": "Pccn", "share_of_atoms": 0.556, "formation_energy_eV_per_atom": -0.965, "structure_is_from": "the Materials Project"}, {"formula": "C", "share_of_atoms": 0.222}, {"formula": "CO2", "space_group": "Pa-3", "share_of_atoms": 0.111, "formation_energy_eV_per_atom": -1.384, "structure_is_from": "the Materials Project"}, {"formula": "C3H3O3N3", "space_group": "C2/c", "share_of_atoms": 0.074, "formation_energy_eV_per_atom": -0.711, "structure_is_from": "the Materials Project"}, {"formula": "S", "share_of_atoms": 0.037}], "energy_above_that_mixture_meV_per_atom": 309}, "structure": {"cell": {"a": 7.706, "b": 7.941, "c": 9.73, "alpha": 87.46, "beta": 66.95, "gamma": 68.14}, "sites": [["C", "2i", 0.0209, 0.2518, 0.3795], ["C", "2i", 0.0429, 0.7719, 0.09], ["C", "2i", 0.0692, 0.1715, 0.6043], ["C", "2i", 0.1135, 0.6807, 0.3094], ["C", "2i", 0.1386, 0.1281, 0.4458], ["C", "2i", 0.1395, 0.0895, 0.8188], ["C", "2i", 0.1687, 0.6595, 0.1528], ["C", "2i", 0.1573, 0.5963, 0.5383], ["C", "2i", 0.2272, 0.5634, 0.3856], ["H", "2i", 0.0834, 0.7502, -0.0288], ["H", "2i", 0.2408, 0.5088, 0.5988], ["H", "2i", 0.2483, -0.0015, 0.86], ["H", "2i", 0.3094, 0.5506, 0.0819], ["H", "2i", 0.3174, 0.9509, 0.611], ["H", "2i", 0.366, 0.9396, 0.272], ["H", "2i", 0.4257, 0.3202, 0.8482], ["H", "2i", 0.4766, 0.1943, 0.9663], ["O", "2i", 0.0387, 0.3698, 0.1583], ["O", "2i", 0.1712, 0.075, 0.1527], ["O", "2i", 0.3064, 0.9824, 0.3844], ["O", "2i", 0.3876, 0.5382, 0.7868], ["O", "2i", 0.4387, 0.2758, 0.1816], ["O", "2i", 0.4647, 0.1936, 0.8709], ["O", "2i", 0.4949, 0.7269, 0.5927], ["N", "2i", 0.0817, 0.2315, 0.219], ["N", "2i", 0.1873, 0.0635, 0.6727], ["S", "2i", 0.4646, 0.378, 0.2884]], "relaxed_in": "r²SCAN+rVV10", "before_relaxation": {"source": "a measured one from the Crystallography Open Database", "space_group": "P-1", "cell": {"a": 7.885, "b": 8.262, "c": 9.975, "alpha": 86.11, "beta": 66.88, "gamma": 65.74}, "sites": [["C", "2i", 0.0141, 0.255, 0.3872], ["C", "2i", 0.0334, 0.7721, 0.099], ["C", "2i", 0.0676, 0.1729, 0.6047], ["C", "2i", 0.1107, 0.6789, 0.3108], ["C", "2i", 0.1325, 0.1325, 0.4506], ["C", "2i", 0.1442, 0.0874, 0.8117], ["C", "2i", 0.1598, 0.6584, 0.1589], ["C", "2i", 0.1631, 0.5931, 0.5323], ["C", "2i", 0.2275, 0.5613, 0.3849], ["H", "2i", 0.063, 0.756, 0], ["H", "2i", 0.231, 0.52, 0.588], ["H", "2i", 0.236, 0.009, 0.844], ["H", "2i", 0.276, 0.57, 0.097], ["H", "2i", 0.294, 0.97, 0.619], ["H", "2i", 0.34, 0.954, 0.301], ["H", "2i", 0.417, 0.302, 0.841], ["H", "2i", 0.455, 0.195, 0.944], ["O", "2i", 0.0238, 0.3695, 0.1692], ["O", "2i", 0.1633, 0.082, 0.1659], ["O", "2i", 0.3001, 0.9844, 0.3908], ["O", "2i", 0.3969, 0.548, 0.7929], ["O", "2i", 0.4289, 0.2778, 0.1928], ["O", "2i", 0.4608, 0.1988, 0.8649], ["O", "2i", 0.4881, 0.7257, 0.5982], ["N", "2i", 0.0714, 0.2346, 0.2297], ["N", "2i", 0.1875, 0.0617, 0.671], ["S", "2i", 0.4625, 0.3754, 0.2874]]}}, "measured": ["Measured at 298 K: a = 7.885 Å, b = 8.262 Å, c = 9.975 Å, α = 86.11°, β = 66.88° and γ = 65.74° (Acta Crystallographica C, 1996; COD 2004814). The relaxed volume is 6.8% smaller. In the measured cell, the relaxed fractional coordinates put every atom but H within 0.16 Å of its measured place, and every H within 0.33 Å. A measured place of H is often rough, above all where it was found with X-rays, which hardly see H and put it too near the atom that it is bonded to."], "notes_on_the_results": {"notes": ["DFT reaches this structure both by itself and after a learned potential has taken the relaxation's first steps. No distortion of lower symmetry was looked for, except any that an order of spins or orbitals brings, so the crystal may be unstable against one.", "Its volume ends 7% smaller than in the measured structure from which it began. The calculation leaves out thermal and zero-point expansion.", "The strongest bonds, judged by their lengths, form separate C₉H₆O₆N₂S and H₂O groups, and the shortest contact between those is H–O at 1.56 Å. Between atoms other than H it is O–O at 2.51 Å.", "No moments survive from a start with parallel spins.", "The band gap is indirect, from the zone-boundary point k = (0, 0.5, −0.5) to the zone-boundary point k = (0, 0.5, 0). The least direct gap lies at the zone-boundary point k = (0, 0.5, 0). Here k is in the reciprocal axes of the conventional cell."]}, "run_times": {"relaxation_and_ground_state": ["The learned potential PET-MAD, first guess at the structure, which DFT may not use (54 atoms): 39 s on 4 vCPUs (AMD EPYC).", "r²SCAN+rVV10 single point, 2 runs (54 atoms, 18 k-points, spin-polarised): 7 to 9 s each on 16 vCPUs (AMD EPYC).", "r²SCAN+rVV10 relaxation, 4 runs (54 atoms): from 12 s (12 k-points, 11 steps) to 34 s (80 k-points, 2 steps) on 16 vCPUs, summing to 78 s.", "r²SCAN+rVV10 single point with band energies, 3 runs (54 atoms, 3×3×3 k-mesh): from 8 s (bands at 30 k-points) to 18 s (bands at 106 k-points) on 16 vCPUs (AMD EPYC), summing to 36 s.", "Together these used 37 vCPU-minutes."]}}